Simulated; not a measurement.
{"formula": "YbRuB4", "space_group": "Pbam", "property": "relaxed structure and formation energy", "method": {"name": "r²SCAN", "program": "our DFT code", "known_error": "On alloys and other crystals with few anions or none in our tests, it missed measured formation enthalpies by 0.05 eV per atom and volumes by 1.5% on average."}, "notes": ["A learned potential took the relaxation's first steps, and DFT finished it. No distortion of lower symmetry was looked for, except any that an order of spins or orbitals brings, so the crystal may be unstable against one.", "The values with spin–orbit coupling rest on a further run, with no atom moved and the spins started along c. All the others leave it out. In our tests on six compounds, our DFT code and VASP differed by 0.01 eV per atom on average in the coupling's effect on the formation energy.", "The hull is built from a list of measured and predicted phases of these elements, in the same method. Most of those were relaxed by a learned potential and then loosely by DFT, which in a few left the potential's cell as it was.", "In our tests the cohesive energies of 22 transition metals missed by 0.4 eV per atom on average, and a compound carries its elements' errors in proportion.", "The states at the Fermi level are averaged over about 0.1 eV.", "A label such as B1 counts that element's sites, in the structure's order.", "The formation energy is relative to fcc Yb, hcp Ru and α-rhombohedral B.", "Our list of phases has no other structure of this formula, so none was compared.", "The relaxed crystal is itself among the listed phases, one from the Materials Project.", "r²SCAN binds trivalent Yb too weakly, by about 0.6 eV for each Yb atom beyond its usual error, and divalent YbCl₂ by 0.4, in our tests against measurement. It also puts Yb's filled 4f levels too high, which narrows the gap of a compound of divalent Yb or closes it."], "caution": "Some of these results are doubtful; see the notes after them.", "structure": {"cell": {"a": 5.927, "b": 11.467, "c": 3.493}, "sites": [["Yb", "4g", 0.1292, 0.1498, 0], ["Ru", "4g", 0.1379, 0.4099, 0], ["B", "4h", 0.0245, 0.6925, 0.5], ["B", "4h", 0.1133, 0.5474, 0.5], ["B", "4h", 0.135, 0.9696, 0.5], ["B", "4h", 0.2114, 0.8142, 0.5]], "relaxed_in": "r²SCAN", "before_relaxation": {"source": "a calculated one from the Open Quantum Materials Database", "space_group": "Pbam", "cell": {"a": 5.939, "b": 11.501, "c": 3.525}, "sites": [["Yb", "4g", 0.1298, 0.1506, 0], ["Ru", "4g", 0.135, 0.4128, 0], ["B", "4h", 0.0232, 0.6923, 0.5], ["B", "4h", 0.1128, 0.5474, 0.5], ["B", "4h", 0.1351, 0.9689, 0.5], ["B", "4h", 0.2127, 0.8151, 0.5]]}}, "values": {"formation_energy_eV_per_atom": -0.62, "energy_above_hull_meV_per_atom": 0, "cohesive_energy_eV_per_atom": 6.13, "band_gap_eV": 0.0, "states_at_fermi_level_per_eV_per_atom": 0.48, "unenhanced_sommerfeld_coefficient_mJ_per_K2_per_mol_of_atoms": 1.13, "density_g_per_cm3": 8.88, "volume_Å3_per_atom": 9.89, "magnetic_order": "antiferromagnetic", "kind_of_order_is_decided_in_this_method": true, "net_moment_μB_per_formula_unit": 0.0, "formation_energy_with_spin_orbit_eV_per_atom": -0.637, "band_gap_with_spin_orbit_eV": 0.0, "states_at_fermi_level_with_spin_orbit_per_eV_per_atom": 0.66, "dimensions_of_bonding": 3, "is_polar": false, "nearest_neighbours_Å": {"B–B": 1.73, "Ru–B": 2.25, "Yb–B": 2.6}, "neighbours": {"Yb": "14 B at 2.60 to 2.74 Å, 4 Ru at 2.98 to 3.09 Å and 2 Yb at 3.49 Å", "Ru": "10 B at 2.25 to 2.36 Å, 1 Ru at 2.63 Å and 4 Yb at 2.98 to 3.09 Å", "B1": "3 B (1 at 1.74, 1 at 1.78 and 1 at 1.86 Å), 2 Ru at 2.31 Å and 4 Yb (2 at 2.67 and 2 at 2.74 Å)", "B2": "3 B (1 at 1.73 and 2 at 1.74 Å), 4 Ru (2 at 2.35 and 2 at 2.36 Å) and 2 Yb at 2.60 Å", "B3": "3 B (1 at 1.74, 1 at 1.75 and 1 at 1.84 Å), 2 Ru at 2.31 Å and 4 Yb (2 at 2.71 and 2 at 2.72 Å)", "B4": "3 B (1 at 1.78, 1 at 1.84 and 1 at 1.86 Å), 2 Ru at 2.25 Å and 4 Yb (2 at 2.70 and 2 at 2.74 Å)"}, "lowest_mixture_of_other_formulas": [{"formula": "Yb2RuB6", "space_group": "Pbam", "share_of_atoms": 0.7, "formation_energy_eV_per_atom": -0.641, "structure_is_from": "the Materials Project"}, {"formula": "Ru2B3", "space_group": "P6_3/mmc", "share_of_atoms": 0.222, "formation_energy_eV_per_atom": -0.357, "structure_is_from": "the Materials Project"}, {"formula": "YbB6", "space_group": "Pm-3m", "share_of_atoms": 0.078, "formation_energy_eV_per_atom": -0.491, "structure_is_from": "the Materials Project"}], "energy_above_that_mixture_meV_per_atom": -53}, "notes_on_the_results": {"notes": ["DFT often gives a metal weak moments that the real one lacks, so this one's may not be real.", "Spin–orbit coupling's change in the states at the Fermi level is so large that it may come from a sharp peak in the density of states, and is then unreliable."]}, "run_times": {"relaxation_and_ground_state": ["The learned potential PET-MAD, first guess at the structure, which DFT may not use (24 atoms): 14 s on 4 vCPUs (AMD EPYC).", "Our DFT code, r²SCAN single point, 2 runs (24 atoms): 36 s (150 k-points, light settings) and 2.3 min (48 k-points, spin-polarised) on 4 vCPUs (AMD EPYC).", "Our DFT code, r²SCAN single point, 17 runs (spin-polarised): from 33 s to 5.7 min (both of those: 24 atoms, 150 k-points, light settings) on 16 vCPUs (AMD EPYC), summing to 26 min.", "Our DFT code, r²SCAN single point (48 atoms, 180 k-points, spin-polarised): 1.9 min on 32 vCPUs (AMD EPYC).", "Our DFT code, r²SCAN relaxation (24 atoms, 162 k-points, spin-polarised, 6 steps): 3.6 min on 16 vCPUs (AMD EPYC).", "Our DFT code, r²SCAN single point with band energies (48 atoms, 180 k-points, bands at 110 k-points, spin-polarised): 5.2 min on 16 vCPUs (AMD EPYC).", "Our DFT code, r²SCAN single point with density of states (48 atoms, 75 k-points, 600-point k-mesh for the density of states, spin-polarised): 2.6 min on 16 vCPUs (AMD EPYC).", "Our DFT code, r²SCAN+SOC single point with density of states (48 atoms, 75 k-points, 600-point k-mesh for the density of states): 53 min on 16 vCPUs (AMD EPYC).", "Together these used 25 vCPU-hours."]}}